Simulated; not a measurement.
{"formula": "Cu2SnS3", "space_group": "Cmc2_1", "property": "plasma frequency and Fermi velocity", "method": {"name": "r²SCAN", "program": "The DFT code and BoltzTraP2 26.3.1", "known_error": "In our tests on 28 metals, its plasma frequencies missed the measured ones by 13% in the median and were mostly too high, most of all in the magnets Fe and FeSn, at 1.7 and 2.6 times the measured."}, "notes": ["The remaining notes are on the crystal's structure and ground state.", "r²SCAN puts Cu's and Ag's filled d levels too high, so such a compound's gap is typically 0.6 to 1.1 eV too narrow, and can close."], "caution": "Some of these results are doubtful; see the notes after them.", "structure": {"cell": {"a": 11.439, "b": 6.619, "c": 6.339}, "sites": [["Cu", "8b", 0.1693, 0.1645, 0], ["Sn", "4a", 0, 0.3158, 0.4817], ["S", "4a", 0, 0.3175, 0.8789], ["S", "8b", 0.1766, 0.1564, 0.3612]], "relaxed_in": "r²SCAN", "starting_structure": "a calculated one from the Alexandria database"}, "values": {"plasma_frequency_eV": null, "rms_fermi_velocity_1e5_m_per_s": null, "resistivity_times_mean_free_path_1e-16_ohm_m2": null}, "ground_state": {"method": "r²SCAN", "program": "dft", "energy_above_hull_meV_per_atom": 30, "magnetic_order": "none"}, "notes_on_the_results": {"notes": ["BoltzTraP2 interpolated the bands from 7343 irreducible k-points. The sums over the Fermi surface are at 300 K, without spin–orbit coupling. The plasma frequency is Drude's, unscreened. All electrons are taken to have one mean free path λ, which isn't calculated. Correlations that make electrons heavier are left out. The figures below failed a check, so they are only a guide, and aren't given as values.", "The plasma frequency is 0.17 eV along c, 0.16 along b and 0.12 along a, with a root mean square of 0.15. The root-mean-square velocity is 3.15 × 10⁵ m/s. On their own k-mesh, these sums have 0.002 states per eV and atom at the Fermi level.", "The resistivity times λ is 6800 × 10⁻¹⁶ Ω m² along b, 7200 along c and 13000 along a, with a harmonic mean of 8300. A product of over 999 isn't given as a value, since it is only rough, and the k-mesh's noise can make it far too low.", "With under 0.02 states per eV and atom at the Fermi level the sums are unsure, since the k-meshes may miss or misjudge such small pockets of carriers. The valence and conduction bands overlap by next to nothing, if at all, so the number of carriers depends strongly on the temperature.", "A plasma frequency under 0.2 eV may be mostly the k-mesh's noise.", "The remaining notes are on the crystal's structure and ground state.", "Another structure of this formula, a measured one (COD 7246217) in space group Cc, lies 10 meV per atom below the crystal."]}, "run_times": {"this_property": ["r²SCAN single point with band energies, 18 runs (12 atoms, 180 k-points): from 10 s (bands at 60 k-points) to 99 s (bands at 1,224 k-points) on 16 vCPUs (AMD EPYC), summing to 18 min.", "BoltzTraP2, band interpolation and Boltzmann transport, 5 runs (12 atoms, 4 bands): from 3 s (60 irreducible k-points) to 54 s (2,670 irreducible k-points) on 4 vCPUs (AMD EPYC), summing to 70 s.", "BoltzTraP2, band interpolation and Boltzmann transport (12 atoms, 4 bands, 7,343 irreducible k-points): 2.8 min on 32 vCPUs (Intel Xeon).", "Together these used 6.3 vCPU-hours."]}}